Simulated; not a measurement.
{"formula": "Ba2AlSbSe5", "space_group": "Cmc2_1", "property": "spontaneous polarisation and its reversal", "method": {"name": "r²SCAN+rVV10, by the Berry phase along a path from a relaxed non-polar structure, at 0 K", "program": "The DFT code, with our own scripts for that structure, the path, the branch and the barrier", "known_error": "In our tests on 22 ferroelectric phases, the polarisation at 0 K was typically 28% from the one measured at finite temperature and usually too high, by half or more in all five with barriers under 5 meV per atom. At worst it was 6.6 times the measured one in SrBi₂Ta₂O₉ and 3.5 times in Sn₂P₂S₆, or 1.9 and 2.3 times other published values, which we took up only after seeing those misses. No measurement tests the barrier or the field."}, "notes": ["The polarisation is the change from the reference, a non-polar structure halfway to the reversed crystal, on the one branch that the Berry phase follows over 6 points of a path from there to the crystal, which are interpolated and not relaxed. It is the charge that this route carries, and one that moves other atoms, or turns whole molecules, can give another size or the opposite sign.", "The reference was relaxed with its symmetry held, and is given with its own axes, origin and order of sites.", "The ideal field comes from the path's steepest slope of the energy against the polarisation, with the whole crystal turning over at once. Real crystals switch at far lower fields, by moving the walls between domains, if they don't break down first.", "The search went on to far references, which take a large shear, or a shift of over 1.2 Å for some atom or 0.56 Å as a root mean square.", "Of three far references that were found, DFT was given only the two that a learned potential, PET-OMat, chose after relaxing each itself. No value here is the potential's.", "References were sought only in the crystal's primitive cell. An antipolar order that needs a larger cell wasn't tried, and could lie far lower, even below the crystal.", "The values leave out spin–orbit coupling.", "The remaining notes are on the crystal's structure and ground state.", "The gap in r²SCAN+rVV10 is typically 20 to 30% too narrow, by our tests."], "caution": "Some of these results are doubtful; see the notes after them.", "values": {"spontaneous_polarisation_μC_per_cm2": 23.3, "switching_barrier_upper_bound_meV_per_atom": 165, "polar_well_depth_upper_bound_meV_per_atom": 138, "ideal_switching_field_upper_bound_MV_per_cm": 102, "its_components_along_the_axes_μC_per_cm2": {"c": 23.3}, "quanta_between_branches_μC_per_cm2": {"c": 41.0}, "shifts_along_the_polarisation_Å": {"Ba1": 0.4, "Ba2": -0.14, "Al": 1.3, "Sb": -0.2, "Se1": 0.07, "Se2": -0.12, "Se3": -0.07, "Se4": 0.11, "Se5": 0.02}, "reference_band_gap_eV": 0.56, "reference_energy_above_the_crystal_meV_per_atom": 138, "reference_structure": {"space_group": "Cmcm", "cell": {"a": 4.414, "b": 19.065, "c": 12.427}, "sites": [["Ba", "8f", 0, 0.3913, 0.0508], ["Al", "4c", 0, 0.108, 0.25], ["Sb", "4c", 0, 0.735, 0.25], ["Se", "4a", 0, 0, 0], ["Se", "4c", 0, 0.5504, 0.25], ["Se", "4c", 0, 0.8672, 0.25], ["Se", "8f", 0, 0.1999, 0.1044]]}}, "structure": {"cell": {"a": 4.199, "b": 18.597, "c": 13.451}, "sites": [["Ba", "4a", 0, 0.1157, 0], ["Ba", "4a", 0, 0.1297, 0.3587], ["Al", "4a", 0, 0.4472, 0.2663], ["Sb", "4a", 0, 0.2039, 0.6548], ["Se", "4a", 0, 0.0251, 0.6747], ["Se", "4a", 0, 0.291, 0.0149], ["Se", "4a", 0, 0.3207, 0.3102], ["Se", "4a", 0, 0.3435, 0.6776], ["Se", "4a", 0, 0.494, 0.9211]], "relaxed_in": "r²SCAN+rVV10", "starting_structure": "a calculated one from the Alexandria database"}, "ground_state": {"method": "r²SCAN+rVV10", "program": "dft", "energy_above_hull_meV_per_atom": 13, "magnetic_order": "none"}, "notes_on_the_results": {"notes": ["The shifts of the crystal's sites run from the reference to the crystal, and are measured from the mean of the Se atoms. The largest shift in any direction is 1.66 Å, of Al.", "The path has a hump, 59% of the way from the crystal to the reference. It may be far smaller or absent on a better path, and another route could be easier. Without the hump, the barrier would be the reference's own height.", "The path has a gap at every point that was calculated.", "A far one, in space group C2/c, lies 244 meV per atom above the crystal. It gives no polarisation, since it has no gap, or one under 0.15 eV, in r²SCAN+rVV10 (whose gaps are usually too narrow).", "A far one, in space group P2_1/c, lies 360 meV per atom above the crystal. It gives no polarisation, since on the way to it the gap closes, or falls under 0.15 eV, in r²SCAN+rVV10 (whose gaps are usually too narrow)."]}, "run_times": {"this_property": ["r²SCAN+rVV10 relaxation, 6 runs (18 atoms): from 18 s (20 k-points, 12 steps) to 64 s (20 k-points, 17 steps) on 16 vCPUs (Intel Xeon), summing to 3.7 min.", "r²SCAN+rVV10 single point, 3 runs (18 atoms): from 19 s (80 k-points) to 39 s (192 k-points) on 16 vCPUs (Intel Xeon), summing to 91 s.", "r²SCAN+rVV10 single point with band energies, 7 runs (18 atoms): from 25 s (48 k-points, bands at 15 k-points) to 44 s (48 k-points, bands at 101 k-points) on 16 vCPUs (Intel Xeon), summing to 3.6 min.", "r²SCAN+rVV10 single point with Berry-phase polarisation, 11 runs (18 atoms, 72 k-points): 12 to 61 s each on 16 vCPUs (Intel Xeon), summing to 5.8 min.", "The learned potential PET-OMat, screening of polarisation-switching paths (18 atoms, 3 paths): 20 s on 4 vCPUs (AMD EPYC).", "r²SCAN+rVV10 single point with Berry-phase polarisation, stopped by an error, 2 runs (18 atoms, 72 k-points): 81 s to 1.9 min each on 16 vCPUs (Intel Xeon).", "Together these used 4.8 vCPU-hours."]}}